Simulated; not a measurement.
{"series": "Guests put into the same voids of amorphous Ir₄₅Ta₅₅, in which only the guest changes", "guest": "Ta", "host": "amorphous Ir₄₅Ta₅₅", "what": "One extra Ta atom, put in turn into each cell's roomiest void and the roomiest that lies 4.5 Å or more from that, and the lowest way that was found out of the place in which it comes to rest. That can be the site of a host atom, which it has pushed away. These are single hops, often uphill or with neighbours moving too, and not a path across the film.", "method": "Plane-wave PAW DFT in our DFT code, in neutral cells at the host's own lattice, with a Gaussian smearing of 0.1 eV and no vibrational terms. r²SCAN relaxed the atoms to about 0.025 eV/Å, and ran climbing-image elastic bands to 0.06, at the one k-point (¼, ¼, ¼) and without the program's default test that a top has only one unstable direction. Its energies are single points with a search for lower electronic states, on a shifted 2×2×2 mesh, with a smooth cutoff centred on 570 eV, and are extrapolated to no smearing. PBEsol and RPBE have the same structures, scaled to the host's volume in that functional, with no relaxation or search of their own, so a very low barrier can come out negative. They start from r²SCAN's state, or for a foreign guest from V to Ni afresh, with a moment on it.", "search": "The learned potential PET-MAD-S 1.6 let the guest fall, up to six times, to any lower state that it found within 2 Å or behind a barrier under 0.3 eV. It then pulled it in up to 16 directions until it rested in a well 2 Å or more away, and relaxed up to six of those paths. r²SCAN ran up to four of the lowest. From r²SCAN's start, another learned potential then made bands to up to 32 points around the guest, and r²SCAN ran up to three of the lowest. Where r²SCAN met a lower start, both searches proposed again from there, for up to six rounds in all. r²SCAN's lowest band from the last start that moves the guest 1.8 Å or more is given, with any that ends in a well preferred. In 2 of the voids a like guest's result pointed to a much lower path or site, so its path, or its whole structure with this guest in its place, was tried too, with more rounds from any lower start. ", "definitions": "The solution energy is the cell's with the guest, less the host's and that of an atom of the guest's element. Where the host relaxed to a lower state once the guest was taken out, that state is the reference (host_settled_by_eV). The barrier is the path's top over its start, and the top over the element is the sum of those two. Any settling of the glass along the path counts in its top and end. An element's reference is its crystal, relaxed in each functional: body-centred cubic Ta. A rate is (kT/h) exp(−barrier/kT), with that prefactor assumed, for a guest that is already at the start. It ignores the hop back, and so is no rate of diffusion. Neighbours lie within 0.45 Å of the sum of the two covalent radii. Charges and volumes are Bader's, and are null where the program warned of unstable basins at or beside the guest, and for Be, whose charges proved erratic. Moments are Hirshfeld's, and in a host that is otherwise no magnet a small one on the cell alone may be an artefact. atoms_near lists those within 3.6 Å of the guest, by their x, y and z from it in Å. band is at the one k-point, and gives each image's distance of the guest from its start in Å, and its energy in eV. Of the other bands, an unfinished one was usually stopped as too high, so its top is no saddle, and one to no well ends under 0.05 eV below its top. band's_warnings are the program's own codes. estimated_change_at_a_relaxed_volume_eV comes from the pressures and the bulk modulus, and isn't included in any value.", "lab_check": "This missed its check. In 16 scored cases in glasses of metals alone, the main method's mean barrier was on average 48% from the measured activation energy of diffusion (Hahn et al., 1987; Dörner and Mehrer, 1991; Sharma et al., 1994; Faupel et al., 2003; Rigoni et al., 2024), and too low in all, where our mark was 20%. So these single hops' barriers and rates shouldn't be taken for those of long-range diffusion. Changes between guests in one glass were off by a mean of 0.18 eV, or 65% of their measured size, and 8 of the 8 over 0.3 eV had the right sign. Ag's mean barrier in CuZr was 32% over a doubtful measurement that we had set aside beforehand. No solution energy was checked.", "known_errors": "Sites differ, so in nitrides and carbides a case's mean solution energy has a standard error of about 0.24 eV (34% of its typical size), and its mean barrier one of 0.23 eV (18%). In other hosts those are 0.16 eV (26%) and 0.18 eV (16%). A missed path leaves a barrier too high, and a missed site leaves a solution energy too high and usually its barrier too low. A settling of the glass that no run exposed counts as binding, and leaves a solution energy too low. The later rounds of the search lowered the first round's top by over 0.1 eV in 161 of 791 voids. In 5% of hops the motion across the top is chiefly the host's, so the barrier of the guest's own step may differ. In 15 cases, a search twice as hard from another seed moved 90 solution energies by a mean of 0.24 eV (31% of their mean size): 22 down and 14 up by over 0.1 eV, and at worst by 2.0. It moved 88 barriers by a mean of 0.29 eV (22% of their mean size): 22 down and 24 up by over 0.1 eV, and at worst by 2.5. It moved those 15 cases' mean barriers by a mean of 0.16 eV (12% of their mean size). Going from the one k-point to the mesh moved 1309 barriers of voids and vacancies by a mean of 0.05 eV (5% of their mean size), and a 3×3×3 mesh then moved 16 voids' barriers by a mean of 0.02 eV (1% of their mean size). VASP's r²SCAN, on the same structures, differed from 23 barriers by a mean of 0.005 eV (0.5% of their mean size). The test of a top's order left 13 voids' barriers unchanged, 12 of them in metallic glasses. Three more, in trial cells of nitrides, gave no comparison, as the repeat found a lower start. No larger cell was tried.", "the_host": {"cells": "3 periodic cells with no surface, chosen from four or five for a low energy and no strong Bragg peak, though so small a cell can be partly ordered or demixed. Learned potentials quenched them from the melt (NEP89, under 1 GPa, at about 40 and 100 K/ps; PET-MAD-S 1.6 at about 70 K/ps). The learned PET-MAD-S 1.6 annealed each briefly and kept whichever of 630 or more local disturbances, swaps of unlike atoms among them, lowered it, and r²SCAN relaxed it to about zero stress. Such a glass can still settle further, and a deposited film can be more porous, less pure or crystalline.", "atoms_in_a_cell": {"Ir": 45, "Ta": 55}, "in_r²SCAN_without_spin": {"density_g_cm3": 18.39, "one_cell's_rough_bulk_modulus_GPa": 260, "states_at_the_Fermi_level_per_eV_and_atom": 0.63, "mean_Bader_charges_e": {"Ir": -1.43, "Ta": 1.17}}}, "over_the_voids": {"solution_energy_eV": {"count": 6, "mean": {"r²SCAN": 0.5, "PBEsol": 0.35, "RPBE": 0.45}, "r²SCAN's_range": [0.1, 1.13], "r²SCAN's_standard_error": 0.19, "methods'_agreement_beyond_0.05_eV": {"on_each_member's_sign": {"agree": 4, "disagree": 1, "too_close_to_tell": 1}, "on_each_pair's_order": {"agree": 13, "disagree": 1, "too_close_to_tell": 1}}}, "barrier_eV": {"count": 6, "mean": {"r²SCAN": 1.33, "PBEsol": 1.28, "RPBE": 1.21}, "r²SCAN's_range": [0.71, 2.27], "r²SCAN's_standard_error": 0.23, "methods'_agreement_beyond_0.05_eV": {"on_each_member's_sign": {"agree": 6, "disagree": 0}, "on_each_pair's_order": {"agree": 15, "disagree": 0}}}, "top_over_the_element_eV": {"count": 6, "mean": {"r²SCAN": 1.83, "PBEsol": 1.62, "RPBE": 1.67}, "r²SCAN's_range": [0.84, 2.78], "r²SCAN's_standard_error": 0.31, "methods'_agreement_beyond_0.05_eV": {"on_each_member's_sign": {"agree": 6, "disagree": 0}, "on_each_pair's_order": {"agree": 14, "disagree": 0, "too_close_to_tell": 1}}}}, "voids": [{"cell": 1, "took_the_site_of_a_host_atom": "Ir", "solution_energy_eV": {"r²SCAN": 1.13, "PBEsol": 1.01, "RPBE": 1.08}, "barrier_eV": {"r²SCAN": 1.65, "PBEsol": 1.43, "RPBE": 1.49}, "top_over_the_element_eV": {"r²SCAN": 2.78, "PBEsol": 2.43, "RPBE": 2.57}, "end_over_start_eV": {"r²SCAN": -0.15, "PBEsol": -0.28, "RPBE": -0.13}, "log10_of_the_hop's_rate_per_s": {"100 °C": {"r²SCAN": -9.4, "PBEsol": -6.4, "RPBE": -7.3, "spread": 3.0}, "400 °C": {"r²SCAN": 0.8, "PBEsol": 2.5, "RPBE": 2.0, "spread": 1.7}}, "in_r²SCAN": {"start's_distance_from_the_void_Å": 1.3, "at_the_start": {"neighbours": {"Ir": {"count": 2, "shortest_Å": 2.52, "mean_Å": 2.88}, "Ta": {"count": 10, "shortest_Å": 2.56, "mean_Å": 2.99}}, "charge_e": 0.27, "volume_Å³": 17.1, "moment_μB": 0.0, "atoms_near": "Ir -0.56 1.85 -1.63; Ta -0.01 -0.06 2.56; Ta -0.59 -1.84 -1.90; Ta 1.84 0.12 -2.18; Ta 2.62 0.57 1.04; Ta -2.07 -2.10 0.64; Ta -2.62 -0.04 -1.61; Ta -1.15 2.74 0.93; Ta 0.65 -3.02 0.48; Ir 2.67 -1.74 -0.58; Ta 1.57 2.83 -0.28; Ta -3.05 0.58 1.19"}, "host_atoms_displaced_over_1_Å_at_the_start": {"Ir": 1}, "rise_in_the_cell's_pressure_on_insertion_GPa": 2.56, "estimated_change_at_a_relaxed_volume_eV": {"solution_energy": -0.14, "barrier": 0.01}, "at_the_top": {"neighbours": {"Ir": {"count": 3, "shortest_Å": 2.5, "mean_Å": 2.66}, "Ta": {"count": 8, "shortest_Å": 2.63, "mean_Å": 3.03}}, "charge_e": 0.41, "volume_Å³": 16.3, "moment_μB": 0.0, "atoms_near": "Ir -1.71 1.47 -1.08; Ir 1.54 -1.83 -0.80; Ta 0.56 0.44 -2.54; Ta -1.35 0.28 2.28; Ta 1.85 0.94 1.98; Ta 0.57 2.84 -0.13; Ta -0.61 -2.83 0.41; Ta -1.74 -1.47 -1.87; Ir 0.92 -1.66 2.28; Ta 3.28 0.35 -1.04"}, "moving_most_across_the_top": "the guest", "at_the_end": {"neighbours": {"Ir": {"count": 6, "shortest_Å": 2.81, "mean_Å": 3.0}, "Ta": {"count": 9, "shortest_Å": 2.72, "mean_Å": 3.16}}, "charge_e": 0.86, "volume_Å³": 15.5, "moment_μB": 0.0}, "jump_Å": 2.67, "neighbours_left_behind": 6, "other_atoms_that_moved_over_1_Å": ["Ta 2.5", "Ir 1.9"], "band": [[0.0, 0.0], [0.3, 0.3], [0.8, 1.13], [1.3, 1.67], [2.0, 1.32], [2.5, 0.51], [2.7, -0.13]], "other_bands'_tops_eV": ["1.67", "1.68", "2.38 (unfinished)"], "moved_with_spin": false, "rise_in_the_cell's_pressure_from_start_to_top_GPa": -0.14}}, {"cell": 1, "solution_energy_eV": {"r²SCAN": 0.98, "PBEsol": 0.73, "RPBE": 0.95}, "barrier_eV": {"r²SCAN": 1.3, "PBEsol": 1.36, "RPBE": 1.22}, "top_over_the_element_eV": {"r²SCAN": 2.28, "PBEsol": 2.09, "RPBE": 2.16}, "end_over_start_eV": {"r²SCAN": 0.88, "PBEsol": 1.04, "RPBE": 0.88}, "log10_of_the_hop's_rate_per_s": {"100 °C": {"r²SCAN": -4.6, "PBEsol": -5.5, "RPBE": -3.5, "spread": 2.0}, "400 °C": {"r²SCAN": 3.4, "PBEsol": 3.0, "RPBE": 4.0, "spread": 1.0}}, "in_r²SCAN": {"start's_distance_from_the_void_Å": 0.9, "at_the_start": {"neighbours": {"Ir": {"count": 5, "shortest_Å": 2.68, "mean_Å": 2.81}, "Ta": {"count": 8, "shortest_Å": 2.53, "mean_Å": 2.99}}, "charge_e": 0.56, "volume_Å³": 14.6, "moment_μB": 0.0, "atoms_near": "Ta -2.10 -0.73 1.20; Ta 1.85 0.54 -1.67; Ir -0.48 2.40 -1.09; Ir 0.59 -1.97 -1.77; Ta -1.51 -0.11 -2.26; Ta 0.68 0.04 2.65; Ir 1.45 2.23 0.74; Ir -1.06 1.91 1.78; Ta 0.41 -2.64 1.08; Ir -1.77 -2.44 -0.71; Ta 3.15 0.43 0.93; Ta -2.94 2.06 -0.17"}, "host_atoms_displaced_over_1_Å_at_the_start": {}, "rise_in_the_cell's_pressure_on_insertion_GPa": 2.08, "estimated_change_at_a_relaxed_volume_eV": {"solution_energy": -0.09, "barrier": -0.05}, "at_the_top": {"neighbours": {"Ir": {"count": 5, "shortest_Å": 2.88, "mean_Å": 3.18}, "Ta": {"count": 7, "shortest_Å": 2.52, "mean_Å": 2.82}}, "charge_e": 0.32, "volume_Å³": 16.4, "moment_μB": 0.0, "atoms_near": "Ta -0.73 -2.41 0.06; Ta -0.34 1.20 2.25; Ta 2.40 1.13 0.13; Ta 0.85 1.11 -2.35; Ta -2.78 0.07 0.27; Ir 0.56 2.83 0.02; Ta 2.09 -1.49 -1.33; Ir -0.30 -1.39 -2.54; Ir -1.80 -1.29 2.28; Ir -1.99 2.56 0.96; Ir 0.67 -2.23 2.67; Ir 2.01 0.25 2.94; Ta -2.16 0.58 -2.79; Ir -1.42 2.80 -1.75"}, "moving_most_across_the_top": "the guest", "at_the_end": {"neighbours": {"Ir": {"count": 5, "shortest_Å": 2.8, "mean_Å": 3.03}, "Ta": {"count": 7, "shortest_Å": 2.44, "mean_Å": 2.76}}, "charge_e": 0.2, "volume_Å³": 15.9, "moment_μB": 0.0}, "jump_Å": 2.17, "neighbours_left_behind": 5, "other_atoms_that_moved_over_1_Å": [], "band": [[0.0, 0.0], [0.2, 0.11], [0.5, 0.51], [0.9, 1.11], [1.3, 1.33], [1.9, 1.11], [2.2, 0.9]], "other_bands'_tops_eV": ["1.33", "1.75 (unfinished)", "1.80 (unfinished)", "1.81 (unfinished)", "1.88 (unfinished)"], "moved_with_spin": false, "rise_in_the_cell's_pressure_from_start_to_top_GPa": 0.52}}, {"cell": 2, "solution_energy_eV": {"r²SCAN": 0.18, "PBEsol": 0.0, "RPBE": 0.1}, "barrier_eV": {"r²SCAN": 1.08, "PBEsol": 1.19, "RPBE": 1.05}, "top_over_the_element_eV": {"r²SCAN": 1.27, "PBEsol": 1.2, "RPBE": 1.15}, "end_over_start_eV": {"r²SCAN": 0.55, "PBEsol": 0.7, "RPBE": 0.53}, "log10_of_the_hop's_rate_per_s": {"100 °C": {"r²SCAN": -1.7, "PBEsol": -3.2, "RPBE": -1.2, "spread": 2.0}, "400 °C": {"r²SCAN": 5.0, "PBEsol": 4.2, "RPBE": 5.3, "spread": 1.1}}, "in_r²SCAN": {"start's_distance_from_the_void_Å": 0.3, "at_the_start": {"neighbours": {"Ir": {"count": 5, "shortest_Å": 2.52, "mean_Å": 2.71}, "Ta": {"count": 6, "shortest_Å": 2.69, "mean_Å": 2.88}}, "charge_e": 0.84, "volume_Å³": 14.6, "moment_μB": 0.0, "atoms_near": "Ir 1.27 2.18 -0.07; Ir 2.49 -0.30 0.61; Ta -0.62 -0.46 -2.58; Ir -1.79 -2.03 -0.17; Ta -2.33 0.42 1.43; Ir -0.60 -1.45 2.32; Ta 0.94 -2.65 0.63; Ta 0.72 0.96 2.69; Ir -2.71 0.38 -1.11; Ta -1.18 2.63 -0.87; Ta 2.24 0.40 -1.97"}, "host_atoms_displaced_over_1_Å_at_the_start": {"Ir": 1}, "rise_in_the_cell's_pressure_on_insertion_GPa": 2.56, "estimated_change_at_a_relaxed_volume_eV": {"solution_energy": -0.11, "barrier": -0.06}, "at_the_top": {"neighbours": {"Ir": {"count": 6, "shortest_Å": 2.55, "mean_Å": 2.79}, "Ta": {"count": 6, "shortest_Å": 2.59, "mean_Å": 3.08}}, "charge_e": 0.89, "volume_Å³": 14.2, "moment_μB": 0.0, "atoms_near": "Ir 1.95 0.88 1.39; Ir -2.39 -0.87 0.46; Ta 0.73 -1.83 1.67; Ta -1.24 1.02 -2.05; Ir -0.99 -2.06 -1.40; Ir 1.19 -1.00 -2.34; Ta 1.81 1.68 -1.39; Ir -0.88 -0.09 2.83; Ta 2.86 -1.11 -0.24; Ir 0.47 3.06 0.39"}, "moving_most_across_the_top": "Ta, 2.6 Å from the guest", "at_the_end": {"neighbours": {"Ir": {"count": 6, "shortest_Å": 2.56, "mean_Å": 2.81}, "Ta": {"count": 6, "shortest_Å": 2.65, "mean_Å": 2.99}}, "charge_e": 0.96, "volume_Å³": 14.1, "moment_μB": 0.0}, "jump_Å": 1.86, "neighbours_left_behind": 4, "other_atoms_that_moved_over_1_Å": ["Ta 1.3"], "band": [[0.0, 0.0], [0.0, 0.05], [0.1, 0.1], [0.5, 0.41], [0.8, 0.67], [1.2, 0.89], [1.4, 1.07], [1.6, 0.9], [1.8, 0.59], [1.9, 0.5]], "other_bands'_tops_eV": ["1.80 (unfinished)", "2.84 (unfinished)", "2.98 (unfinished)", "3.59 (unfinished)", "2.06 (unfinished)"], "moved_with_spin": false, "rise_in_the_cell's_pressure_from_start_to_top_GPa": 0.54}}, {"cell": 2, "took_the_site_of_a_host_atom": "Ir", "solution_energy_eV": {"r²SCAN": 0.1, "PBEsol": -0.07, "RPBE": 0.03}, "barrier_eV": {"r²SCAN": 2.27, "PBEsol": 2.42, "RPBE": 2.19}, "top_over_the_element_eV": {"r²SCAN": 2.37, "PBEsol": 2.35, "RPBE": 2.22}, "end_over_start_eV": {"r²SCAN": 1.97, "PBEsol": 2.22, "RPBE": 1.93}, "log10_of_the_hop's_rate_per_s": {"100 °C": {"r²SCAN": -17.8, "PBEsol": -19.8, "RPBE": -16.7, "spread": 3.1}, "400 °C": {"r²SCAN": -3.9, "PBEsol": -4.9, "RPBE": -3.3, "spread": 1.6}}, "in_r²SCAN": {"start's_distance_from_the_void_Å": 2.3, "at_the_start": {"neighbours": {"Ir": {"count": 4, "shortest_Å": 2.56, "mean_Å": 2.86}, "Ta": {"count": 8, "shortest_Å": 2.74, "mean_Å": 2.93}}, "charge_e": 0.58, "volume_Å³": 15.6, "moment_μB": 0.0, "atoms_near": "Ir -0.81 0.07 -2.43; Ir 0.43 -2.64 0.47; Ta 1.36 -1.57 -1.78; Ta -1.71 -0.34 2.13; Ta 0.55 1.66 2.17; Ta 1.08 2.57 -0.62; Ir -2.92 0.28 -0.30; Ta 1.28 -1.23 2.38; Ta -1.76 2.38 0.57; Ta 2.96 0.54 0.86; Ta -2.04 -2.38 -0.51; Ir 2.08 0.85 -2.29"}, "host_atoms_displaced_over_1_Å_at_the_start": {"Ir": 3}, "rise_in_the_cell's_pressure_on_insertion_GPa": 2.45, "estimated_change_at_a_relaxed_volume_eV": {"solution_energy": -0.1, "barrier": -0.14}, "at_the_top": {"neighbours": {"Ir": {"count": 4, "shortest_Å": 2.62, "mean_Å": 2.89}, "Ta": {"count": 7, "shortest_Å": 2.8, "mean_Å": 3.01}}, "charge_e": 0.78, "volume_Å³": 16.7, "moment_μB": 0.0, "atoms_near": "Ir 0.02 0.68 -2.53; Ir -2.40 0.99 -0.92; Ta 1.31 2.05 1.38; Ta -0.85 -2.30 -1.38; Ta -2.27 0.22 1.72; Ir 1.52 -2.45 -0.08; Ta 2.29 -0.75 1.58; Ta -1.11 2.90 -0.06; Ta 2.01 -0.94 -2.26; Ir -2.90 -1.62 0.09; Ta 1.66 2.68 -1.41"}, "moving_most_across_the_top": "Ta, 2.9 Å from the guest", "at_the_end": {"neighbours": {"Ir": {"count": 7, "shortest_Å": 2.7, "mean_Å": 3.05}, "Ta": {"count": 8, "shortest_Å": 2.85, "mean_Å": 3.19}}, "charge_e": 0.99, "volume_Å³": 15.9, "moment_μB": 0.0}, "jump_Å": 2.19, "neighbours_left_behind": 3, "other_atoms_that_moved_over_1_Å": ["Ta 2.3", "Ta 1.0", "Ir 1.0"], "band": [[0.0, 0.0], [0.1, 0.27], [0.2, 0.52], [0.2, 0.89], [0.4, 1.59], [0.9, 2.17], [1.2, 2.22], [1.4, 2.04], [1.5, 1.98], [1.8, 2.03], [2.2, 1.97]], "other_bands'_tops_eV": ["2.74", "3.24 (unfinished)", "3.28 (unfinished)", "4.87 (unfinished)"], "moved_with_spin": false, "rise_in_the_cell's_pressure_from_start_to_top_GPa": 1.2}}, {"cell": 3, "doubts": ["Some of these results are doubtful; see the notes after them."], "solution_energy_eV": {"r²SCAN": 0.45, "PBEsol": 0.25, "RPBE": 0.39}, "barrier_eV": {"r²SCAN": 0.98, "PBEsol": 0.92, "RPBE": 0.85}, "top_over_the_element_eV": {"r²SCAN": 1.43, "PBEsol": 1.18, "RPBE": 1.24}, "end_over_start_eV": {"r²SCAN": 0.63, "PBEsol": 0.5, "RPBE": 0.55}, "log10_of_the_hop's_rate_per_s": {"100 °C": {"r²SCAN": -0.4, "PBEsol": 0.4, "RPBE": 1.4, "spread": 1.8}, "400 °C": {"r²SCAN": 5.8, "PBEsol": 6.2, "RPBE": 6.8, "spread": 1.0}}, "in_r²SCAN": {"start's_distance_from_the_void_Å": 2.1, "at_the_start": {"neighbours": {"Ir": {"count": 5, "shortest_Å": 2.52, "mean_Å": 2.8}, "Ta": {"count": 7, "shortest_Å": 2.74, "mean_Å": 3.02}}, "charge_e": 0.95, "volume_Å³": 14.7, "moment_μB": 0.0, "atoms_near": "Ir 0.40 2.39 -0.68; Ir 1.54 -0.93 1.80; Ta -2.66 -0.19 0.62; Ir -1.03 -2.46 0.94; Ta 1.38 -1.89 -1.60; Ta 2.75 0.49 -0.61; Ir -1.52 2.19 1.24; Ta -1.74 -1.65 -1.77; Ta -2.03 1.70 -1.52; Ir -0.57 0.27 -3.09; Ta 1.85 1.73 1.89; Ta -0.82 -0.96 3.28"}, "host_atoms_displaced_over_1_Å_at_the_start": {"Ir": 2}, "rise_in_the_cell's_pressure_on_insertion_GPa": 2.05, "estimated_change_at_a_relaxed_volume_eV": {"solution_energy": -0.08, "barrier": -0.07}, "at_the_top": {"neighbours": {"Ir": {"count": 5, "shortest_Å": 2.44, "mean_Å": 2.78}, "Ta": {"count": 7, "shortest_Å": 2.72, "mean_Å": 3.03}}, "charge_e": 0.88, "volume_Å³": 14.5, "moment_μB": 0.0, "atoms_near": "Ir -0.09 1.17 -2.14; Ir 1.68 -1.75 0.53; Ir -2.04 1.69 -0.24; Ta -2.34 -1.02 -0.93; Ta 2.42 0.99 0.85; Ir 0.74 -0.10 2.70; Ta -1.07 -1.83 2.01; Ta -1.29 1.52 2.27; Ta 0.41 3.09 -0.12; Ta 2.53 -0.37 -1.95; Ta 0.69 -2.37 -2.39; Ir -3.14 -0.14 1.52; Ir -1.15 -3.34 -0.57"}, "moving_most_across_the_top": "Ir, 4.2 Å from the guest", "at_the_end": {"neighbours": {"Ir": {"count": 5, "shortest_Å": 2.44, "mean_Å": 2.64}, "Ta": {"count": 6, "shortest_Å": 2.7, "mean_Å": 2.91}}, "charge_e": 0.88, "volume_Å³": 13.6, "moment_μB": 0.0}, "jump_Å": 2.81, "neighbours_left_behind": 6, "other_atoms_that_moved_over_1_Å": ["Ir 1.3", "Ir 1.2", "Ta 1.1"], "band": [[0.0, 0.0], [0.3, 0.54], [0.9, 0.84], [1.3, 0.63], [1.4, 0.67], [1.8, 0.99], [1.8, 0.73], [1.7, 0.67], [1.8, 0.6], [2.4, 0.93], [2.8, 0.71]], "band's_warnings": ["neb_end_point"], "other_bands'_tops_eV": ["3.55 (unfinished)", "3.91 (unfinished)"], "moved_with_spin": false, "rise_in_the_cell's_pressure_from_start_to_top_GPa": 0.71}, "notes_on_the_results": {"doubts": ["The motion across the top is chiefly that of other atoms, so the barrier of the hopping atom's own step may differ."]}}, {"cell": 3, "solution_energy_eV": {"r²SCAN": 0.13, "PBEsol": 0.16, "RPBE": 0.18}, "barrier_eV": {"r²SCAN": 0.71, "PBEsol": 0.35, "RPBE": 0.47}, "top_over_the_element_eV": {"r²SCAN": 0.84, "PBEsol": 0.51, "RPBE": 0.65}, "end_over_start_eV": {"r²SCAN": -0.26, "PBEsol": -0.97, "RPBE": -0.46}, "log10_of_the_hop's_rate_per_s": {"100 °C": {"r²SCAN": 3.4, "PBEsol": 8.1, "RPBE": 6.5, "spread": 4.7}, "400 °C": {"r²SCAN": 7.9, "PBEsol": 10.5, "RPBE": 9.6, "spread": 2.6}}, "in_r²SCAN": {"start's_distance_from_the_void_Å": 1.1, "at_the_start": {"neighbours": {"Ir": {"count": 6, "shortest_Å": 2.49, "mean_Å": 2.79}, "Ta": {"count": 7, "shortest_Å": 2.85, "mean_Å": 3.12}}, "charge_e": 1.31, "volume_Å³": 13.6, "moment_μB": 0.0, "atoms_near": "Ir -1.21 -2.17 -0.08; Ir -1.32 1.64 1.43; Ir 2.34 0.07 -1.14; Ta 1.10 2.62 0.19; Ir 1.02 -1.92 1.84; Ta 1.41 -2.39 -0.75; Ta -1.57 2.30 -1.06; Ir -1.67 -0.35 -2.60; Ir 0.54 1.95 -2.39; Ta -3.15 -0.34 0.20; Ta 2.79 0.25 1.55; Ta 0.84 -0.44 -3.24; Ta 0.44 0.67 3.31"}, "host_atoms_displaced_over_1_Å_at_the_start": {"Ir": 1, "Ta": 1}, "rise_in_the_cell's_pressure_on_insertion_GPa": 2.94, "estimated_change_at_a_relaxed_volume_eV": {"solution_energy": -0.17, "barrier": 0.05}, "at_the_top": {"neighbours": {"Ir": {"count": 4, "shortest_Å": 2.47, "mean_Å": 2.52}, "Ta": {"count": 8, "shortest_Å": 2.88, "mean_Å": 3.23}}, "charge_e": 1.2, "volume_Å³": 14.0, "moment_μB": 0.0, "atoms_near": "Ir -1.40 -1.87 -0.81; Ir -1.61 1.62 1.01; Ir 0.87 -1.75 1.59; Ir 2.04 0.21 -1.57; Ta 0.82 2.74 -0.38; Ta 1.33 -2.39 -1.29; Ta 2.58 0.73 1.49; Ta -1.79 2.06 -1.56; Ta 0.22 0.46 3.31; Ta -0.02 -0.42 -3.33; Ta -1.99 -2.19 1.75; Ta -3.55 -0.34 -0.29"}, "moving_most_across_the_top": "Ta, 3.4 Å from the guest", "at_the_end": {"neighbours": {"Ir": {"count": 6, "shortest_Å": 2.53, "mean_Å": 2.91}, "Ta": {"count": 9, "shortest_Å": 2.79, "mean_Å": 3.22}}, "charge_e": 1.19, "volume_Å³": 14.3, "moment_μB": 0.0}, "jump_Å": 2.36, "neighbours_left_behind": 5, "other_atoms_that_moved_over_1_Å": ["Ir 1.4", "Ir 1.3", "Ta 1.3", "Ta 1.2", "Ir 1.1", "Ir 1.1", "Ir 1.1", "Ta 1.0", "Ta 1.0", "Ir 1.0", "Ir 1.0"], "band": [[0.0, 0.0], [0.3, 0.17], [0.5, 0.25], [0.6, 0.68], [0.8, 0.5], [1.4, 0.54], [1.4, 0.06], [1.5, 0.37], [1.7, 0.34], [2.0, 0.05], [2.4, -0.29]], "other_bands'_tops_eV": ["1.07", "1.69", "1.30 (unfinished)", "1.92 (unfinished)", "3.54 (unfinished)"], "moved_with_spin": false, "rise_in_the_cell's_pressure_from_start_to_top_GPa": -0.43}}], "run_times": ["a search for paths on the learned potential PET-MAD-S 1.6 (101 atoms): 3,658 s on 16 vCPUs (Intel Xeon).", "r²SCAN relaxations and elastic bands in our DFT code, for a guest in a void, 16 runs (101 atoms): 46 to 154 s each on one H100.", "searches for saddles and their ends with a learned potential, and not DFT, 7 runs (101 atoms): 33 to 59 s each on one shared H100.", "searches for lower electronic states, and single points in r²SCAN, PBEsol and RPBE, in our DFT code, 7 runs (100 to 101 atoms): 60 to 192 s each on one H100.", "a search for paths on the learned potential PET-MAD-S 1.6 (101 atoms): 1,346 s on 4 vCPUs (Intel Xeon).", "r²SCAN relaxation of an element's crystal in our DFT code (1 atoms): 21 s on 8 vCPUs (AMD EPYC).", "PBEsol relaxation of an element's crystal in our DFT code (1 atoms): 16 s on 8 vCPUs (AMD EPYC).", "RPBE relaxation of an element's crystal in our DFT code (1 atoms): 20 s on 8 vCPUs (AMD EPYC).", "searches for lower electronic states, and single points in r²SCAN, PBEsol and RPBE, in our DFT code, 2 runs (100 atoms): 58 to 59 s each on one H200."]}